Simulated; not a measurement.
{"formula": "SrAl12", "space_group": "I4/mmm", "property": "orbital make-up of the electronic states", "method": {"name": "r²SCAN, with Löwdin's projections of the states", "program": "our DFT code", "known_error": "In our tests on 61 crystals, our DFT code and VASP agreed within 0.05 eV on a centre and 1 point on a share nine times in ten, but another choice of orbitals often changes a share by 10 to 60% of itself, and typically moves a centre by 0.1 eV, or by 0.3 for an early metal's d and 0.7 for a metal's p."}, "notes": ["Our DFT code projects the states on free atoms' orbitals, made orthogonal by Löwdin's method, and our own script averages over energy, so counts and shares are approximate.", "A shell's centre is the mean energy of the middle 80% of its filled states, over all its element's atoms, and its marks are the means around their 10% and 90% points. Its count includes its share of the bonds, so a formally empty shell has one too.", "Energies are from the Fermi level, and states are counted down to −17 eV. A shell may have gaps between its marks, so its centre is a mean and needn't be a level. Weight in a distant band can pull a mark far out, and the centre too.", "Densities of states are of both spins, and are converged to about 5%, except beside narrow peaks and in dips. Those at the Fermi level are averaged over about 0.1 eV, so beside a steep edge they take in its tail.", "The rest of the states lies in shells that aren't named, such as most elements' outer s, or in no orbital, as between the atoms. Most metals' empty p shells aren't projected on, so their neighbours' counts and shares take in part of that weight.", "The empty d shell of Sr is projected on for the shares, and not for the counts.", "The d shell of Sr is wide enough to take in part of the neighbours' states, so its weight at the Fermi level can be too high."], "values": {"filled_shells": {"Al 3p": {"electrons_per_atom": 2.1, "centre_eV": -4.12, "lower_mark_eV": -8.5, "upper_mark_eV": -0.8}}, "states_at_the_fermi_level_per_eV_per_atom": 0.41, "mean_states_per_eV_per_atom_in_ranges_from_the_fermi_level": {"−1.5 to 0 eV": 0.37, "−0.3 to 0 eV": 0.38, "0 to 0.3 eV": 0.4, "0 to 1.5 eV": 0.41}, "shares_at_the_fermi_level_percent": {"Al 3p": 62, "Sr 4d": 8, "the rest": 31}, "states_at_the_fermi_level_per_eV_per_atom_of_its_element": {"Sr 4d": 0.41, "Al 3p": 0.27}}, "structure": {"cell": {"a": 9.352, "c": 5.379}, "sites": [["Sr", "2a", 0, 0, 0], ["Al", "8f", 0.25, 0.25, 0.25], ["Al", "8i", 0.3562, 0, 0], ["Al", "8j", 0.2718, 0.5, 0]], "relaxed_in": "r²SCAN", "starting_structure": "a calculated one from the Alexandria database"}, "ground_state": {"method": "r²SCAN", "program": "our DFT code", "energy_above_hull_meV_per_atom": 51, "magnetic_order": "none"}, "notes_on_the_results": {"notes": ["Within 1.5 eV of the Fermi level the density of states, per eV and atom and averaged over about 0.1 eV, is highest (0.46) at +1.35 eV. Within 1.5 eV of the Fermi level it is lowest (0.30) at −1.45 eV."]}, "run_times": {"this_property": ["Our DFT code, r²SCAN single point with density of states, 2 runs (13 atoms, 8×8×8 k-mesh, 14×14×14 k-mesh for the density of states): 16 to 19 s each on 16 vCPUs (AMD EPYC).", "Of these, the runs added for the analysis of the shells (methods run: r²SCAN) used 4.3 vCPU-minutes.", "Of these, the runs added for the analysis of the Fermi level (methods run: r²SCAN) used 5.1 vCPU-minutes.", "A calculation may also rest on runs that weren't added for it."]}}